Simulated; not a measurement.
{"formula": "LaCuSn", "space_group": "P6_3/mmc", "property": "Bader charges", "method": {"name": "r²SCAN, with Bader's analysis of the density", "program": "our DFT code", "known_error": "In our tests on over 100 crystals, our DFT code's and VASP's mean charges of an element differed by 0.01 e in the median, and by about 0.3 e at most, in perchlorates, where our DFT code's match a calculation with all the electrons."}, "notes": ["A Bader charge is not an oxidation state: in a salt it's usually smaller, and in an alloy it also counts how the atoms share the space.", "Our own script averages the atoms' charges, and gives any maximum of the density on a bond between two like atoms of a non-metal or metalloid to those atoms.", "Electrons between the atoms, as in an electride, count as an atom's unless the density has a maximum there.", "The values leave out spin–orbit coupling."], "caution": "The crystal's structure or ground state is in some doubt; see the notes after the results.", "values": {"mean_charges_e": {"La": 1.53, "Cu": -0.48, "Sn": -1.05}, "mean_basin_volumes_Å3": {"La": 23.8, "Cu": 19.7, "Sn": 32.0}}, "structure": {"cell": {"a": 4.559, "c": 8.391}, "sites": [["La", "2a", 0, 0, 0], ["Cu", "2c", "1/3", "2/3", 0.25], ["Sn", "2d", "1/3", "2/3", 0.75]], "relaxed_in": "r²SCAN", "starting_structure": "a calculated one from the Materials Project"}, "ground_state": {"method": "r²SCAN", "program": "our DFT code", "energy_above_hull_meV_per_atom": 0, "magnetic_order": "none"}, "notes_on_the_results": {"notes": ["The remaining notes are on the crystal's structure and ground state.", "Learned potentials relaxed some other structures of this formula and put them higher, and DFT didn't calculate them, so one may still be lower."]}, "run_times": {"this_property": ["Our DFT code, r²SCAN single point with Bader charges (6 atoms, 726 k-points): 16 s on 4 vCPUs (Intel Xeon)."]}}